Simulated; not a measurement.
{"formula": "CsSr2UO5", "space_group": "Immm", "property": "orbital make-up of the electronic states", "method": {"name": "r²SCAN+U (U = 1 eV on uranium), with Löwdin's projections of the states", "program": "dft", "known_error": "We haven't tested it with a U on an f shell, and without a U another choice of orbitals often changes a share by 10 to 60% of itself, and typically moves a centre by 0.1 eV, or by 0.3 for an early metal's d and 0.7 for a metal's p."}, "notes": ["The DFT code projects the states on free atoms' orbitals, made orthogonal by Löwdin's method, and our own script averages over energy, so counts and shares are approximate.", "A shell's centre is the mean energy of the middle 80% of its filled states, over all its element's atoms, and its marks are the means around their 10% and 90% points. Its count includes its share of the bonds, so a formally empty shell has one too.", "What a shell has below the lowest energy that is counted, as in the 2s bands of N, O and F, is left out, so its count can be short.", "Energies are from the valence-band top, and states are counted down to −12 eV, or −17 for Cs 5p. A shell may have gaps between its marks, so its centre is a mean and needn't be a level. Weight in a distant band can pull a mark far out, and the centre too.", "The U lowers the filled states of the shell that it acts on and raises the empty ones, so these figures depend on its size.", "In reality the 5f states of U are much changed by spin–orbit coupling and by correlation, which are left out, so their figures are only a rough guide.", "The shares of the highest filled and the lowest empty state are means over any states that are degenerate with them. Those within 0.3 eV can differ, since a flatter band nearby can outweigh that state.", "The rest of the states lies in shells that aren't named, such as most elements' outer s, or in no orbital, as between the atoms. Most metals' empty p shells aren't projected on, so their neighbours' counts and shares take in part of that weight.", "The empty d shell of Sr is projected on for the shares, and not for the counts.", "The empty d shell of Cs isn't projected on, so the other atoms' shares take in part of that weight.", "The d shells of Sr and U are wide enough to take in part of the neighbours' states, so their weight in the filled states can be too high.", "These states are calculated without spin–orbit coupling, which would split Cs 5p.", "The remaining notes are on the crystal's structure and ground state.", "The ground state's moments on uranium are the spins alone, without the orbital moments that spin–orbit coupling brings. The real moments on uranium, and their order, may be quite different, or they may vanish.", "In our tests on UO₂, CeO₂ and CeF₃, the gap in r²SCAN+U was about 1 to 3 eV too narrow (against the measured gaps in Chen and Kaltsoyannis, J. Phys. Chem. C 126, 11426, 2022; Lukens et al., Chemical Science, 2023; and Itoh et al., Journal of Luminescence, 2009).", "With spin–orbit coupling a gap in r²SCAN+U is usually too narrow, so it needn't be nearer the real one than the gap without.", "r²SCAN+U can choose the wrong magnetic order, or give one to a crystal that really has none."], "caution": "The crystal's structure or ground state is in some doubt; see the notes after the results.", "structure": {"cell": {"a": 4.397, "b": 6.485, "c": 11.672}, "sites": [["Cs", "2a", 0, 0, 0], ["Sr", "4j", 0.5, 0, 0.2755], ["U", "2c", 0.5, 0.5, 0], ["O", "2d", 0.5, 0, 0.5], ["O", "8l", 0, 0.2163, 0.3616]], "relaxed_in": "r²SCAN+U (U = 1 eV on uranium)", "starting_structure": "a calculated one from the Alexandria database"}, "values": {"filled_shells": {"Cs 5p": {"electrons_per_atom": 5.9, "centre_eV": -8.61, "lower_mark_eV": -8.8, "upper_mark_eV": -7.9}, "U 6d": {"electrons_per_atom": 1.7, "centre_eV": -3.82, "lower_mark_eV": -5.5, "upper_mark_eV": -2.9}, "U 5f": {"electrons_per_atom": 2.6, "centre_eV": -1.56, "lower_mark_eV": -3.3, "upper_mark_eV": 0.0}, "O 2p": {"electrons_per_atom": 5.0, "centre_eV": -2.72, "lower_mark_eV": -4.0, "upper_mark_eV": -1.6}}, "shares_within_0.3_eV_of_the_valence_band_top_percent": {"U 5f": 98, "O 2p": 1, "the rest": 1}, "shares_within_0.3_eV_of_the_conduction_band_bottom_percent": {"U 5f": 80, "Sr 4d": 10, "O 2p": 5, "U 6d": 1, "the rest": 4}, "shares_of_the_highest_filled_state_percent": {"U 5f": 98, "O 2p": 1, "the rest": 1}, "shares_of_the_lowest_empty_state_percent": {"U 5f": 68, "Sr 4d": 22, "O 2p": 3, "the rest": 7}}, "ground_state": {"method": "r²SCAN+U", "program": "dft", "energy_above_hull_meV_per_atom": 0, "magnetic_order": "antiferromagnetic"}, "notes_on_the_results": {"notes": ["The highest energy at which Cs 5p holds most of the states is −8.22 eV, and the next band begins 2.95 eV above that.", "The remaining notes are on the crystal's structure and ground state.", "The electrons with a U may settle in several states, and this is the lowest that a search found in this cell."]}, "run_times": {"this_property": ["r²SCAN+U single point with density of states, 2 runs (18 atoms, 75 k-points, 700-point k-mesh for the density of states, spin-polarised): 70 to 98 s each on 16 vCPUs (Intel Xeon).", "Of these, the runs added for the analysis of the shells (methods run: r²SCAN+U) used 19 vCPU-minutes.", "Of these, the runs added for the analysis of the band edges (methods run: r²SCAN+U) used 26 vCPU-minutes.", "A calculation may also rest on runs that weren't added for it."]}}